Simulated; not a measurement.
{"formula": "Rb2AgU2S6", "space_group": "C2/m", "property": "effective masses", "method": {"name": "r²SCAN+rVV10 without spin–orbit coupling or phonons, as the bare bands' conductivity masses, averaged over each edge's carriers at 300 K", "program": "The DFT code and BoltzTraP2 26.3.1"}, "notes": ["A carrier's mass is the harmonic mean over directions.", "The distance to the next band is the least at one k-point, among the states within 0.1 eV of the edge.", "The masses are averaged over magnetic domains.", "A density-of-states mass is that of one band with both spins which would hold as many carriers.", "The moments are held in their order, which a real crystal may have lost at 300 K. Another order, even of nearly the same energy, can halve or double a heavy mass.", "Values are capped at 50 mₑ. A heavier mass is only rough, and the interpolation's noise can make it far too light.", "In reality an actinide's 5f bands are much changed by spin–orbit coupling and by correlation, which are left out, so the figures for any edge that is made of them are only a rough guide.", "Coordinates of k are in the reciprocal axes of the conventional cell.", "The remaining notes are on the crystal's structure and ground state.", "A partly filled 5f shell has several states in r²SCAN, and a calculation can end in one that is up to 0.1 eV per atom above the lowest, with another gap and another ranking of the magnetic orders.", "The ground state's moments on uranium are the spins alone, without the orbital moments that spin–orbit coupling brings. The real moments on uranium, and their order, may be quite different, or they may vanish.", "r²SCAN puts the filled 5f levels of uranium too high and the empty ones too low, so the real gap may be much wider than r²SCAN's.", "With spin–orbit coupling a gap in r²SCAN+rVV10 is usually too narrow, so it needn't be nearer the real one than the gap without.", "r²SCAN+rVV10 can choose the wrong magnetic order, or give one to a crystal that really has none."], "caution": "Some of these results are doubtful; see the notes after them.", "structure": {"cell": {"a": 6.804, "b": 12.046, "c": 7.993, "beta": 104.84}, "sites": [["Rb", "4g", 0, 0.1543, 0], ["Ag", "2c", 0, 0, 0.5], ["U", "4h", 0, 0.3349, 0.5], ["S", "4i", 0.2918, 0, 0.3119], ["S", "8j", 0.2356, 0.1807, 0.6914]], "relaxed_in": "r²SCAN+rVV10", "starting_structure": "a calculated one from the Alexandria database"}, "values": {"electron_mass_mₑ": 6.1, "electron_masses_by_direction_mₑ": {"along b": 3.3, "along a": 5.4, "normal to the ab plane": "over 50"}, "electron_density_of_states_mass_mₑ": 5.8, "effective_density_of_conduction_states_at_300_K_per_cm3": 3.5e+20, "conduction_bottom_at": "zone-boundary point k = (0.5, 0.5, −0.5)", "distance_to_the_next_conduction_band_of_its_spin_eV": 0.0, "distance_to_the_conduction_bottom_of_the_other_spin_eV": 0.96, "hole_mass_mₑ": 1.1, "hole_masses_by_direction_mₑ": {"along a": 0.61, "along b": 0.95, "normal to the ab plane": "over 50"}, "hole_density_of_states_mass_mₑ": 1.5, "effective_density_of_valence_states_at_300_K_per_cm3": 4.5e+19, "valence_top_at": "zone-boundary point k = (0.5, 0.5, 0)", "distance_to_the_next_valence_band_of_its_spin_eV": 0.61, "distance_to_the_valence_top_of_the_other_spin_eV": 1.08}, "ground_state": {"method": "r²SCAN+rVV10", "program": "dft", "energy_above_hull_meV_per_atom": 42, "magnetic_order": "ferromagnetic", "kind_of_order_is_decided_in_this_method": false}, "notes_on_the_results": {"notes": ["Spin–orbit coupling, which is left out, takes much of r²SCAN+rVV10's gap, so the real masses may be far from these, and even several times lighter.", "The conduction band comes within 0.02 eV of its bottom at the zone-boundary point k = (0.5, 0.5, 0) too.", "Electrons, whose edge lies at the zone-boundary point k = (0.5, 0.5, −0.5): 3.27 mₑ along b, 5.36 along a and 520 normal to the ab plane, with a harmonic mean of 6.06. Their band comes within 0.02 eV of that edge at the zone-boundary point k = (0.5, 0.5, 0), where the gap counts as direct. Their density-of-states mass, that of one band with both spins which would hold as many carriers as all their valleys do, is 5.80 mₑ. At the edge's own wavevector, the next band of its spin lies 0.06 eV higher. Among the states within 0.1 eV of the edge, that vertical distance falls to zero. The other spin's edge lies about 0.96 eV higher.", "Holes, whose edge lies at the zone-boundary point k = (0.5, 0.5, 0): 0.61 mₑ along a, 0.95 along b and 400 normal to the ab plane, with a harmonic mean of 1.12. Their density-of-states mass, that of one band with both spins which would hold as many carriers as all their valleys do, is 1.48 mₑ. At the edge's own wavevector, the next band of its spin lies 0.72 eV lower. Among the states within 0.1 eV of the edge, that vertical distance falls to about 0.61 eV. The other spin's edge lies about 1.08 eV lower.", "The gap of these bands, 0.14 eV, is well under HSE06's, 0.53, so their edges may be other states than the real ones, or have other shapes.", "The remaining notes are on the crystal's structure and ground state.", "The magnetic order is undecided, since an order that lay near or below parallel spins in rougher runs has no final run on this structure.", "A distortion to a lower symmetry shifts atoms by up to 0.01 Å, which is averaged out in the structure that is given."], "on_the_method": {"known_error": "We have no test on magnets or on bands as narrow as its electrons', whose masses depend strongly on the functional, and whose real carriers often hop as small polarons."}}, "run_times": {"this_property": ["r²SCAN+rVV10 single point with band energies, 5 runs (11 atoms, 140 k-points, spin-polarised): from 36 s (bands at 92 k-points) to 68 s (bands at 320 k-points) on 16 vCPUs (Intel Xeon), summing to 4.7 min.", "BoltzTraP2, band interpolation and Boltzmann transport (11 atoms, 4 bands, 625 irreducible k-points): 6 s on 4 vCPUs (Intel Xeon).", "Together these used 76 vCPU-minutes."]}}